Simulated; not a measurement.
{"formula": "CsYZnSe3", "space_group": "Cmcm", "property": "relaxed structure and formation energy", "method": {"name": "r²SCAN+rVV10", "program": "dft", "known_error": "On compounds with a large volume per atom in our tests, it missed measured formation enthalpies by 0.06 eV per atom and volumes by 1.7% on average. Its competing phases and elements may have used any of our builds. Put on one zero, their energies agreed within 0.13 meV per atom in nine of ten, but about one magnetic run in fifty ended in another state."}, "notes": ["A learned potential took the relaxation's first steps, and DFT finished it. No distortion of lower symmetry was looked for, except any that an order of spins or orbitals brings, so the crystal may be unstable against one.", "The hull is built from a list of measured and predicted phases of these elements, in the same method. Most of those were relaxed by a learned potential and then loosely by DFT, which in a few left the potential's cell as it was.", "In our tests the cohesive energies of 22 transition metals missed by 0.4 eV per atom on average, and a compound carries its elements' errors in proportion.", "A label such as Se1 counts that element's sites, in the structure's order.", "The formation energy is relative to bcc Cs, hcp Y (ferromagnetic in r²SCAN+rVV10, unlike the real metal; the moments lower that metal by about 40 meV per Y atom), hcp Zn and trigonal Se.", "Our list of phases has no other structure of this formula, so none was compared.", "The gap in r²SCAN+rVV10 is typically 20 to 30% too narrow, by our tests."], "structure": {"cell": {"a": 4.129, "b": 15.784, "c": 10.908}, "sites": [["Cs", "4c", 0, 0.2589, 0.25], ["Y", "4a", 0, 0, 0], ["Zn", "4c", 0, 0.5409, 0.25], ["Se", "4c", 0, 0.946, 0.25], ["Se", "8f", 0, 0.3807, 0.5587]], "relaxed_in": "r²SCAN+rVV10", "before_relaxation": {"source": "a measured one from the Crystallography Open Database", "space_group": "Cmcm", "cell": {"a": 4.141, "b": 15.814, "c": 10.928}, "sites": [["Cs", "4c", 0, 0.259, 0.25], ["Y", "4a", 0, 0, 0], ["Zn", "4c", 0, 0.5406, 0.25], ["Se", "4c", 0, 0.9456, 0.25], ["Se", "8f", 0, 0.3813, 0.5578]]}}, "values": {"formation_energy_eV_per_atom": -1.666, "energy_above_hull_meV_per_atom": 0, "cohesive_energy_eV_per_atom": 4.15, "band_gap_eV": 2.55, "gap_is_direct": false, "least_direct_gap_eV": 2.6, "density_g_per_cm3": 4.9, "volume_Å3_per_atom": 29.62, "magnetic_order": "none", "dimensions_of_bonding": 3, "is_polar": false, "nearest_neighbours_Å": {"Zn–Se": 2.43, "Y–Se": 2.86, "Cs–Se": 3.6}, "neighbours": {"Cs": "8 Se (2 at 3.60, 4 at 3.67 and 2 at 3.88 Å)", "Y": "6 Se (2 at 2.86 and 4 at 2.87 Å) [YSe₆ octahedron]", "Zn": "4 Se (2 at 2.43 and 2 at 2.55 Å) [ZnSe₄ tetrahedron, angles 107 to 119°]", "Se1": "2 Zn at 2.55 Å (108° apart), 2 Y at 2.86 Å and 2 Cs at 3.60 Å", "Se2": "1 Zn at 2.43 Å, 2 Y at 2.87 Å and 3 Cs (2 at 3.67 and 1 at 3.88 Å)"}, "shortest_distances_of_other_pairs_Å": {"Y–Zn": 3.48}, "lowest_mixture_of_other_formulas": [{"formula": "CsYSe2", "space_group": "R-3m", "share_of_atoms": 0.667, "formation_energy_eV_per_atom": -2.045, "structure_is_by_analogy": true}, {"formula": "ZnSe", "space_group": "F-43m", "share_of_atoms": 0.333, "formation_energy_eV_per_atom": -0.828, "structure_is_from": "the Materials Project"}], "energy_above_that_mixture_meV_per_atom": -27}, "measured": ["Measured at 153 K: a = 4.141 Å, b = 15.814 Å and c = 10.928 Å (Mitchell et al., Inorganic Chemistry, 2002; COD 4317677). The relaxed volume is 0.7% smaller. In the measured cell, the relaxed fractional coordinates put every atom within 0.02 Å of its measured place.", "Measured: band gap 2.29 eV (orthorhombic, single crystal, (001) face).", "Measured: band gap 2.41 eV (orthorhombic, single crystal, (010) face).", "Measured: density 4.864 g/cm³ (orthorhombic, single crystal, 153 K, X-ray density).", "Measured: density 4.864 g/cm³ (orthorhombic, 153 K, calculated from lattice parameters, X-ray).", "Measured: optical gap 2.41 eV (orthorhombic, (010) face).", "Measured: volume 29.82 Å³/atom (153 K, diffraction)."], "notes_on_the_results": {"notes": ["Through its 6 Se, Y shares edges with 2 Y and 4 Zn, and corners with 2 Y (Y–Se–Y 145°). Through its 4 Se, Zn shares edges with 4 Y, and corners with 2 Zn (Zn–Se–Zn 108°). That count leaves out Cs.", "The relaxed crystal is itself among the listed phases, one from the Materials Project, and the Materials Project or the COD lists a sample in its space group.", "No moments survive from a start with parallel spins.", "The band gap is indirect, from Γ to the zone-boundary point k = (0, 1, 0). The least direct gap lies at Γ. Here k is in the reciprocal axes of the conventional cell."]}, "run_times": {"relaxation_and_ground_state": ["r²SCAN+rVV10 single point, 2 runs (12 atoms): 11 s (120 k-points) and 15 s (48 k-points, spin-polarised) on 4 vCPUs (AMD EPYC).", "r²SCAN+rVV10 relaxation (12 atoms, 48 k-points, 6 steps): 7 s on 16 vCPUs (AMD EPYC).", "r²SCAN+rVV10 single point with band energies (12 atoms, 48 k-points, bands at 49 k-points): 23 s on 16 vCPUs (Intel Xeon).", "r²SCAN+rVV10 single point with band energies (12 atoms, 48 k-points, bands at 8 k-points): 13 s on 4 vCPUs (Intel Xeon).", "Together these used 11 vCPU-minutes."]}}